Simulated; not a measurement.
{"formula": "C11H17NO6", "space_group": "P2_1", "property": "refractive index and optical absorption", "method": {"name": "r²SCAN+rVV10 by independent particles, moved to HSE06's gap, without excitons, local fields, phonons or spin–orbit coupling", "program": "dft", "known_error": "In our tests on three crystals of molecules or rare-gas atoms the refractive index was 6 to 9% too high, partly because their relaxed cells are denser than the measured ones."}, "notes": ["The onsets rest on HSE06's gap, which is too narrow in such crystals, and leave out excitons, which lower a real edge and so take back much of that error, or reverse it. In our two tests, that gap lay 0.3 and 0.4 eV above the measured edge of absorption.", "Coordinates of k are in the reciprocal axes of the conventional cell.", "The remaining notes are on the crystal's structure and ground state.", "In a crystal of molecules, the gap in r²SCAN+rVV10 was typically 35 to 45% narrower than by G₀W₀ in our tests."], "values": {"refractive_index_at_long_wavelengths": 1.57, "electronic_permittivity": 2.47, "refractive_index_at_589_nm": 1.59, "refractive_index_at_589_nm_by_polarisation": {"at 36° from a": 1.57, "at 28° from c": 1.58, "along b": 1.61}, "birefringence_at_long_wavelengths": 0.043, "birefringence_at_589_nm": 0.045, "abbe_number": 69, "onset_of_direct_absorption_at_1_per_μm_eV": 6.5, "onset_above_band_gap_eV": 0.05, "onset_of_direct_absorption_at_10_per_μm_eV": 7.27, "direct_absorption_at_589_nm_per_μm": 0, "efficiency_of_an_ideal_solar_cell_0.5_μm_thick_by_direct_absorption_percent": 0.0}, "structure": {"cell": {"a": 5.676, "b": 15.705, "c": 6.621, "beta": 97.77}, "sites": [["C", "2a", 0.0091, 0, 0.4236], ["C", "2a", 0.0178, 0.7319, 0.0794], ["C", "2a", 0.0457, 0.7811, 0.2863], ["C", "2a", 0.0872, 0.8744, 0.0179], ["C", "2a", 0.1097, 0.4233, 0.688], ["C", "2a", 0.1594, 0.6514, 0.0686], ["C", "2a", 0.1764, 0.3598, 0.5244], ["C", "2a", 0.264, 0.7569, 0.4315], ["C", "2a", 0.2889, 0.1778, 0.169], ["C", "2a", 0.3284, 0.4476, 0.8363], ["C", "2a", 0.3573, 0.0533, 0.6164], ["H", "2a", 0.0527, 0.3649, 0.3835], ["H", "2a", 0.0911, 0.6017, 0.16], ["H", "2a", 0.1465, 0.6302, 0.9108], ["H", "2a", 0.1895, 0.2001, 0.2891], ["H", "2a", 0.2457, 0.6917, 0.4831], ["H", "2a", 0.2812, 0.7995, 0.5629], ["H", "2a", 0.2616, 0.1094, 0.145], ["H", "2a", 0.2806, 0.4855, 0.9624], ["H", "2a", 0.2924, 0.1164, 0.5692], ["H", "2a", 0.3217, 0.0401, 0.7709], ["H", "2a", 0.3461, 0.663, 0.1234], ["H", "2a", 0.358, 0.3696, 0.4936], ["H", "2a", 0.4237, 0.762, 0.3573], ["H", "2a", 0.4144, 0.3892, 0.8977], ["H", "2a", 0.4528, 0.4834, 0.7577], ["H", "2a", 0.4773, 0.1903, 0.2128], ["H", "2a", 0.4548, 0.5471, 0.3966], ["O", "2a", 0.0968, 0.9379, 0.9153], ["O", "2a", 0.1016, 0.5626, 0.5382], ["O", "2a", 0.117, 0.7945, 0.9459], ["O", "2a", 0.1612, 0.2781, 0.6164], ["O", "2a", 0.2234, 0.2239, 0.9835], ["O", "2a", 0.2398, 0.9886, 0.4829], ["N", "2a", 0.0548, 0.8697, 0.2173]], "relaxed_in": "r²SCAN+rVV10", "starting_structure": "a measured one from the Crystallography Open Database"}, "ground_state": {"method": "r²SCAN+rVV10", "program": "dft", "energy_above_hull_meV_per_atom": 203, "magnetic_order": "none"}, "notes_on_the_results": {"notes": ["Every transition is moved up by 1.25 eV, which makes the least direct gap 6.50 eV, as in HSE06. The band gap in HSE06 is 6.45 eV, and without phonons nothing is absorbed between the two.", "The transition across r²SCAN+rVV10's least direct gap, at a point near k = (0.36, 0, 0.38), is weak: its Kane energy 2|p|²/m is 0.01 eV, as a mean over polarisations. Several states lie at each end, and the Kane energy is summed over those at one end. The first transition at that point whose mean Kane energy is 1 eV or more lies 0.83 eV higher.", "Some polarisation reaches 1 per μm at 6.50 eV, and each has done so by 6.76 eV. But they don't all reach it at once until 7.32 eV.", "Up to 13 eV, the mean ε₂, smoothed by 0.1 eV, has peaks of 1.4 at 7.4 eV, 1.3 at 7.9 eV and 1.9 at 8.8 eV."]}, "run_times": {"this_property": ["HSE06 single point with band energies (70 atoms, 10 k-points, bands at 8 k-points): 97 s on 16 vCPUs (Intel Xeon).", "r²SCAN+rVV10 single point with independent-particle optics (70 atoms, 30 k-points, 255 bands, k·p interpolation between the k-points): 1.7 min on 16 vCPUs (Intel Xeon).", "r²SCAN+rVV10 single point with independent-particle optics (70 atoms, 30 k-points, 1 k-point for the optics, 107 empty bands): 91 s on 16 vCPUs (Intel Xeon).", "Together these used 78 vCPU-minutes."]}}